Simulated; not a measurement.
{"formula": "C18H10Cl8CuF4N2S2", "space_group": "P-1", "property": "effective masses", "method": {"name": "r²SCAN+rVV10 without spin–orbit coupling or phonons, as the bare bands' conductivity masses, averaged over each edge's carriers at 300 K", "program": "The DFT code and BoltzTraP2 26.3.1", "known_error": "We have no test on magnets or on bands as narrow as its electrons' and holes', whose masses depend strongly on the functional, and whose real carriers often hop as small polarons."}, "notes": ["A carrier's mass is the harmonic mean over directions.", "The distance to the next band is the least at one k-point, among the states within 0.1 eV of the edge.", "A density-of-states mass is that of one band with both spins which would hold as many carriers.", "The moments are held in their order, which a real crystal may have lost at 300 K. Another order, even of nearly the same energy, can halve or double a heavy mass.", "Values are capped at 50 mₑ. A heavier mass is only rough, and the interpolation's noise can make it far too light.", "Coordinates of k are in the reciprocal axes of the conventional cell.", "The remaining notes are on the crystal's structure and ground state.", "r²SCAN binds monovalent Cu in halides too weakly against divalent Cu and the metal, by 0.3 to 0.5 eV for each Cu atom in our tests against measurement. So it makes the real CuCl, CuBr and CuI unstable, and halides with less Cu too stable.", "Without a U, the gap in r²SCAN+rVV10 of a compound with moments on an open d shell can be several times too narrow.", "r²SCAN+rVV10 can choose the wrong magnetic order, or give one to a crystal that really has none."], "caution": "Some of these results are doubtful; see the notes after them.", "structure": {"cell": {"a": 7.287, "b": 8.85, "c": 10.854, "alpha": 101.07, "beta": 107.68, "gamma": 102.72}, "sites": [["N", "2i", 0.0659, 0.7957, 0.9539], ["H", "2i", 0.1622, 0.5871, 0.2374], ["H", "2i", 0.1344, 0.9474, 0.6443], ["H", "2i", 0.1859, 0.3965, 0.86], ["H", "2i", 0.3672, 0.8992, 0.0727], ["H", "2i", 0.4589, 0.6477, 0.0202], ["Cu", "1a", 0, 0, 0], ["C", "2i", 0.0412, 0.4823, 0.1684], ["C", "2i", 0.0795, 0.3363, 0.1317], ["C", "2i", 0.1536, 0.5098, 0.8861], ["C", "2i", 0.2043, 0.8739, 0.5925], ["C", "2i", 0.2547, 0.788, 1.0064], ["C", "2i", 0.3041, 0.647, 0.9756], ["C", "2i", 0.3603, 0.3491, 0.4546], ["C", "2i", 0.4112, 0.4205, 0.3609], ["C", "2i", 0.4476, 0.4272, 0.5912], ["S", "2i", 0.3236, 0.3117, 0.1894], ["Cl", "2i", 0.089, 0.8422, 0.4169], ["Cl", "2i", 0.166, 0.1001, 0.8736], ["Cl", "2i", 0.1654, 0.6882, 0.6344], ["Cl", "2i", 0.4643, 0.9772, 0.6491], ["F", "2i", 0.228, 0.2034, 0.4139], ["F", "2i", 0.3933, 0.3546, 0.6768]], "relaxed_in": "r²SCAN+rVV10", "starting_structure": "a measured one from the Crystallography Open Database"}, "values": {"electron_mass_mₑ": 24, "electron_masses_by_direction_mₑ": {"at 3° from a": 11, "at 13° from [111]": 31, "at 10° from [01−1]": "over 50"}, "electron_density_of_states_mass_mₑ": 7.2, "effective_density_of_conduction_states_at_300_K_per_cm3": 4.9e+20, "conduction_bottom_at": "zone-boundary point k = (0.5, 0, 0)", "distance_to_the_next_conduction_band_of_its_spin_eV": 1.22, "distance_to_the_conduction_bottom_of_the_other_spin_eV": 1.27, "hole_mass_mₑ": 12, "hole_masses_by_direction_mₑ": {"at 9° from [1−10]": 7.8, "at 15° from [110]": 10, "at 12° from c": 39}, "hole_density_of_states_mass_mₑ": 4.5, "effective_density_of_valence_states_at_300_K_per_cm3": 2.4e+20, "valence_top_at": "zone-boundary point k = (0, 0.5, −0.5)", "distance_to_the_next_valence_band_of_its_spin_eV": 0.58, "distance_to_the_valence_top_of_the_other_spin_eV": 0.55}, "ground_state": {"method": "r²SCAN+rVV10", "program": "dft", "energy_above_hull_meV_per_atom": 282, "magnetic_order": "ferromagnetic", "kind_of_order_is_decided_in_this_method": false}, "notes_on_the_results": {"notes": ["Electrons, whose edge lies at the zone-boundary point k = (0.5, 0, 0): 11.1 mₑ at 3° from a, 30.9 at 13° from [111] and 350 at 10° from [01−1], with a harmonic mean of 23.9. Their density-of-states mass, that of one band with both spins which would hold as many carriers as all their valleys do, is 7.24 mₑ. At the edge's own wavevector, the next band of its spin lies 1.46 eV higher. Among the states within 0.1 eV of the edge, that vertical distance falls to about 1.22 eV. The other spin's edge lies about 1.27 eV higher.", "HSE06 puts the conduction bottom at zone-boundary point k = (−0.5, 0.5, 0.5), so the electrons' masses may differ from these.", "The gap of these bands, 1.42 eV, is well under HSE06's, 3.24, but HSE06 can overstate the gaps of such compounds, so either may be the nearer.", "The remaining notes are on the crystal's structure and ground state.", "Its volume ends 6% smaller than in the measured structure from which it began. The calculation leaves out thermal and zero-point expansion.", "The magnetic order is undecided, since the lowest states are too close to rank with confidence. The spins lie 7.3 Å or more apart and hardly couple, so they would be paramagnetic at all but the lowest temperatures.", "The gap depends on the order: in r²SCAN+rVV10 and on the same k-points, another state, with opposed spins and no net moment, has a gap that is 0.08 eV wider."]}, "run_times": {"this_property": ["r²SCAN+rVV10 single point with band energies, 5 runs (45 atoms, 72 k-points, spin-polarised): from 54 s (bands at 1 k-point) to 2.8 min (bands at 320 k-points) on 16 vCPUs (AMD EPYC), summing to 9.4 min.", "BoltzTraP2, band interpolation and Boltzmann transport (45 atoms, 2 bands, 76 irreducible k-points): 3 s on 4 vCPUs (Intel Xeon).", "Together these used 2.5 vCPU-hours."]}}